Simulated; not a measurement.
{"formula": "Mg12In3Al", "space_group": "P4/mmm", "property": "electric field gradients and quadrupole couplings", "method": {"name": "r²SCAN", "program": "dft", "known_error": "In our tests on 74 crystals, 83 quadrupole couplings of various elements lay typically 10% from the measured ones, and within 25% four times in five, though small ones can be far off."}, "notes": ["The gradients are for atoms at rest. Vzz is the tensor's principal value of largest size. A coupling is the size of eQVzz/h, for the isotope's tabulated quadrupole moment Q (Stone, IAEA, INDC(NDS)-0833, 2021). A site's number counts its element's sites in the structure's order.", "Spin–orbit coupling is left out, which can move the gradients at and beside In. In our tests it moved some heavy elements' by next to nothing, and Bi's in Bi₂Se₃ by over half."], "caution": "Some of these results are doubtful; see the notes after them.", "structure": {"cell": {"a": 4.438, "c": 17.745}, "sites": [["Mg", "1a", 0, 0, 0], ["Mg", "1b", 0, 0, 0.5], ["Mg", "2g", 0, 0, 0.2527], ["Mg", "4i", 0, 0.5, 0.1262], ["Mg", "4i", 0, 0.5, 0.3799], ["In", "1c", 0.5, 0.5, 0], ["In", "2h", 0.5, 0.5, 0.2526], ["Al", "1d", 0.5, 0.5, 0.5]], "relaxed_in": "r²SCAN", "starting_structure": "a calculated one from the Alexandria database"}, "values": {"sites": {"Mg1": {"Vzz_1e21_V_per_m2": -0.17, "asymmetry": 0.0, "isotope": "25Mg", "quadrupole_coupling_size_MHz": 0.808, "highest_NQR_line_MHz": 0.243}, "Mg2": {"Vzz_1e21_V_per_m2": null}, "Mg3": {"Vzz_1e21_V_per_m2": -0.14, "asymmetry": 0.0, "isotope": "25Mg", "quadrupole_coupling_size_MHz": 0.669, "highest_NQR_line_MHz": 0.201}, "Mg4": {"Vzz_1e21_V_per_m2": null}, "Mg5": {"Vzz_1e21_V_per_m2": -0.08, "asymmetry": 0.54, "isotope": "25Mg", "quadrupole_coupling_size_MHz": 0.405, "highest_NQR_line_MHz": 0.115}, "In1": {"Vzz_1e21_V_per_m2": null}, "In2": {"Vzz_1e21_V_per_m2": 0.2, "asymmetry": 0.0, "isotope": "115In", "quadrupole_coupling_size_MHz": 3.65, "highest_NQR_line_MHz": 0.608}, "Al": {"Vzz_1e21_V_per_m2": -0.04, "asymmetry": 0.0, "Vzz_axis": "along c", "isotope": "27Al", "quadrupole_coupling_size_MHz": 0.155, "highest_NQR_line_MHz": 0.047}}}, "ground_state": {"method": "r²SCAN", "program": "dft", "energy_above_hull_meV_per_atom": 6, "magnetic_order": "none"}, "notes_on_the_results": {"notes": ["In 10²¹ V/m², Vzz comes out as −0.11 (asymmetry 0.00) at Mg2, −0.17 (asymmetry 0.02) at Mg4 and −0.09 (asymmetry 0.00) at In1. That isn't given as a value, since it changes much with the k-points.", "At Al, a coarser mesh of k-points changes the gradient by 31%.", "By Löwdin's projections, Al's p orbital along the axis of Vzz holds 1.16 electrons, and the two across it 1.17 each on average. These counts move charge from anions to cations, so they compare only between sites with like neighbours, and to about 0.03 electron. In our tests an imbalance of under 0.2 electron followed the gradient poorly.", "At Mg1, Mg3, Mg5 and In2, a coarser mesh of k-points may change the gradient by up to a quarter, or by 0.04 × 10²¹ V/m² where it is small."]}, "run_times": {"this_property": ["r²SCAN single point with electric field gradients (16 atoms, 588 k-points): 13 s on 16 vCPUs (AMD EPYC).", "r²SCAN single point with electric field gradients (16 atoms, 256 k-points): 22 s on 4 vCPUs (AMD EPYC).", "r²SCAN single point (16 atoms, 676 k-points): 20 s on 16 vCPUs (AMD EPYC).", "Together these used 10 vCPU-minutes."]}}